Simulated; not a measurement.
{"material": "amorphous SiO₂/largely crystalline HfO₂ with an oxide layer of 75% Sn and 25% Li", "family": "dipole layers between amorphous silica and largely crystalline hafnia", "design": {"dopant": "Sn", "codopant": "Li", "share": 25}, "added_cations_1e14_per_cm2": {"Li": 1.81, "Sn": 5.44}, "method": "Learned potentials made this structure. NEP89 quenched the two films, and PET-MAD relaxed them, and then, with every mass set to 25 u, melted the middle of the stack at 5000 K, held it at 3200 K for 4.5 ps, cooled it to 1400 K in 9 ps and then to 100 K, and relaxed it. r²SCAN at 500 eV (PAW, Γ point, dipole correction) then relaxed it for up to 12 steps, towards 0.12 eV/Å. Atoms tagged 0 stayed where the potentials put them, and those tagged 2 moved as one body. The undoped stacks' and crystalline oxides' values were calculated beforehand in the DFT code, with the same PAW files. A threshold shift is the vacuum step of a blank, which is the same stack with a layer of HfO₂, less this stack's.", "check_against_measurements": "This method missed its check: for six elements, differences between mean shifts were 0.32 V off, where 0.25 was allowed and predicting no change gives 0.44. That supports a large change's direction, and not its size. The other quantities are unchecked. No measured shift was compared for Li. No measured shift was compared for Sn.", "limits": "There is no silicon channel, gate metal or fixed charge, and the layer was put at the interface by hand. The potentials have no explicit long-range electrostatics. PET-MAD's energies favour large dipoles more than r²SCAN's do, so it probably exaggerates differences between layers. The slab's free faces can set its gap. The melt's height is fixed by an assumed volume for each oxide, which the added thickness mostly repeats.", "note": "This is one small glass. Its step scatters from glass to glass by 0.6 to 1.2 V, depending on the layer, so only the mean of many is a prediction. A state's shares are as the DFT code divides it among the atoms, and another division would give other shares.", "zero_of_the_shifts": "The blank only adds HfO₂ to HfO₂, which should shift nothing, yet its vacuum step lies 0.26 ± 0.05 V from that of the stack with no layer, for an unknown cause. So the zero of these shifts is unsure by about that much, and those from the blank were mostly more negative than the measured ones.", "threshold_shift_of_all_cells_V": {"mean": -0.307, "standard_error": 0.076, "cells": 122, "mean_from_the_stack_with_no_layer": -0.059}, "r2SCAN": {"vacuum_step_hafnia_less_silica_eV": -1.881, "slab_gap_eV": 3.623, "highest_filled_state_shares": {"O": 0.96, "Si": 0.0, "Hf": 0.03, "Sn": 0.01, "Li": 0.0}, "lowest_empty_state_shares": {"O": 0.57, "Si": 0.04, "Hf": 0.06, "Sn": 0.32, "Li": 0.01}, "threshold_shift_V": 0.381, "largest_force_left_eV_per_angstrom": 0.11, "dopants": {"Li": {"effective_coordination_number": 3.43, "oxygen_bond_angstrom": 2.005, "share_of_its_oxygens_on_Si": 0.5, "share_of_its_oxygens_on_Hf": 0.5}, "Sn": {"effective_coordination_number": 4.99, "oxygen_bond_angstrom": 2.02, "share_of_its_oxygens_on_Si": 0.59, "share_of_its_oxygens_on_Hf": 0.41}}, "Si_O_Si_bridges": 40, "oxygens_on_one_Si": 16, "O_O_bonds": 0}, "structure_from_the_learned_potentials": {"cell_angstrom": [10.5, 10.5, 29.0], "elements": "O Si O O O O Si O O O Si O O O Si O O Si O Si O Si O O O Si O Si Si O Si Si O O O O Si O O O O O Si O O O O O Si Si Si Si O O O O O O O O Si O O Si Si Si O O Si O Si O O Hf O Hf Hf Hf Hf O Hf O Hf Hf O O Hf O Hf O Hf O Hf O O Hf O O O Hf O Hf O O O O O O O O O O Hf O O O O O O O O O O O Hf Hf Hf O Hf O O Hf O O O O Hf O Hf O Hf O O O Sn O O O O Sn Li O Sn O O Sn Sn Sn O O O Li O O O", "tags": "010100001001101001000101011101000010001111011110110101011011111010010011112211221221121212112222111112212221122121222111122212211112121112222121111111111111111111111", "positions_angstrom": [[2.121, 7.28, 5.321], [6.406, 9.276, 9.954], [10.264, 1.556, 8.056], [5.936, 2.505, 14.365], [2.691, 8.242, 7.81], [8.355, 8.876, 6.875], [4.831, 10.38, 6.204], [0.05, 10.174, 6.095], [6.728, 3.359, 9.181], [6.27, 8.581, 8.443], [0.687, 0.964, 6.832], [2.508, 9.115, 11.475], [1.138, 2.683, 10.231], [10.127, 7.461, 5.692], [1.959, 7.599, 11.432], [0.096, 8.623, 8.108], [5.405, 4.219, 6.47], [6.149, 4.763, 9.827], [1.073, 3.748, 7.66], [0.381, 2.865, 8.815], [3.674, 9.359, 5.626], [8.208, 3.637, 9.907], [3.021, 3.514, 5.798], [7.207, 8.421, 11.127], [0.8, 4.905, 5.337], [3.639, 4.948, 14.761], [7.658, 4.312, 16.271], [0.546, 1.833, 14.434], [0.868, 6.426, 5.904], [0.632, 3.265, 15.32], [1.425, 3.586, 6.085], [3.498, 0.993, 8.427], [4.831, 1.484, 5.73], [4.603, 10.494, 7.797], [7.126, 0.236, 9.977], [6.742, 6.724, 6.713], [9.913, 8.779, 6.645], [4.023, 2.496, 8.029], [3.266, 0.751, 10.007], [3.109, 3.128, 11.877], [3.839, 0.436, 12.69], [9.375, 8.771, 14.568], [6.857, 8.356, 6.957], [5.179, 4.907, 11.101], [3.092, 6.456, 11.687], [9.565, 3.797, 9.106], [7.667, 5.138, 10.391], [1.055, 6.288, 7.523], [4.557, 5.979, 12.116], [8.675, 7.316, 14.711], [1.317, 7.613, 8.413], [6.806, 7.993, 12.652], [0.813, 2.128, 5.682], [0.855, 7.409, 12.587], [2.126, 0.716, 7.575], [1.767, 1.016, 15.194], [0.878, 1.95, 12.848], [6.137, 9.443, 5.961], [8.411, 2.417, 10.945], [1.367, 7.292, 9.968], [3.67, 10.22, 11.216], [0.789, 4.456, 12.22], [4.601, 5.159, 13.506], [5.452, 5.758, 7.084], [7.32, 1.243, 11.277], [3.242, 7.932, 6.292], [4.287, 6.706, 6.477], [4.927, 9.411, 10.609], [4.372, 2.923, 6.486], [5.309, 5.519, 8.69], [1.501, 3.046, 11.794], [5.364, 7.308, 12.466], [2.233, 1.59, 17.951], [7.978, 5.514, 17.91], [2.523, 3.316, 21.658], [4.273, 4.73, 22.144], [4.241, 5.778, 18.229], [9.534, 3.002, 19.565], [4.273, 9.977, 22.158], [6.027, 5.842, 21.864], [5.935, 8.362, 19.538], [9.522, 3.312, 21.662], [0.773, 4.728, 22.144], [2.52, 8.264, 19.573], [9.556, 1.336, 14.767], [2.523, 0.59, 21.862], [9.399, 8.186, 19.527], [4.272, 8.603, 23.629], [0.676, 0.353, 18.519], [7.769, 3.355, 23.617], [4.103, 0.314, 17.946], [9.8, 6.14, 14.914], [9.524, 2.061, 23.246], [2.522, 8.564, 21.674], [4.269, 3.358, 23.615], [0.774, 9.976, 22.158], [9.595, 1.635, 17.958], [5.442, 7.403, 17.607], [7.808, 1.843, 19.869], [0.781, 5.704, 18.426], [6.028, 9.888, 18.158], [7.775, 4.728, 22.147], [0.772, 6.162, 23.675], [7.578, 7.141, 19.329], [4.274, 0.919, 23.674], [6.02, 3.318, 21.66], [6.02, 8.565, 21.674], [0.841, 4.43, 20.004], [7.891, 4.434, 19.853], [0.774, 0.918, 23.676], [0.776, 3.356, 23.615], [4.428, 9.821, 16.105], [2.523, 7.309, 23.253], [4.122, 4.446, 19.932], [7.778, 6.162, 23.678], [9.523, 0.585, 21.866], [6.025, 0.59, 21.864], [0.737, 7.148, 19.856], [6.651, 2.087, 17.733], [0.773, 1.872, 19.918], [0.768, 9.642, 20.085], [9.524, 5.84, 21.86], [9.521, 8.561, 21.673], [4.273, 6.163, 23.673], [6.112, 3.059, 19.528], [7.772, 9.975, 22.16], [6.023, 2.066, 23.245], [9.706, 4.309, 17.973], [2.578, 2.986, 19.578], [4.37, 1.897, 19.447], [9.538, 9.613, 18.115], [2.524, 2.066, 23.243], [4.186, 9.685, 19.923], [2.522, 5.842, 21.859], [2.327, 5.87, 14.821], [2.379, 9.643, 18.068], [7.872, 0.456, 18.275], [7.773, 0.917, 23.679], [9.525, 7.308, 23.253], [0.773, 8.603, 23.629], [6.025, 7.311, 23.255], [2.387, 4.186, 17.818], [7.768, 8.602, 23.631], [4.512, 4.994, 16.131], [0.734, 5.771, 13.646], [2.467, 6.791, 18.018], [9.636, 6.791, 17.955], [4.298, 2.11, 16.703], [5.974, 4.607, 18.179], [5.953, 3.272, 16.207], [3.262, 10.317, 14.616], [7.963, 0.406, 12.487], [6.124, 8.767, 16.157], [6.578, 9.082, 13.922], [7.907, 6.984, 13.292], [8.274, 10.394, 14.327], [2.407, 2.705, 16.27], [4.567, 2.336, 12.944], [7.472, 10.351, 16.165], [4.292, 7.112, 19.819], [7.603, 7.29, 15.988], [9.362, 3.272, 16.278], [5.894, 1.94, 11.559], [3.236, 3.374, 14.544], [7.777, 9.638, 19.999]]}, "structure_after_r2SCAN": {"cell_angstrom": [10.5, 10.5, 29.0], "elements": "O Si O O O O Si O O O Si O O O Si O O Si O Si O Si O O O Si O Si Si O Si Si O O O O Si O O O O O Si O O O O O Si Si Si Si O O O O O O O O Si O O Si Si Si O O Si O Si O O Hf O Hf Hf Hf Hf O Hf O Hf Hf O O Hf O Hf O Hf O Hf O O Hf O O O Hf O Hf O O O O O O O O O O Hf O O O O O O O O O O O Hf Hf Hf O Hf O O Hf O O O O Hf O Hf O Hf O O O Sn O O O O Sn Li O Sn O O Sn Sn Sn O O O Li O O O", "tags": "010100001001101001000101011101000010001111011110110101011011111010010011112211221221121212112222111112212221122121222111122212211112121112222121111111111111111111111", "positions_angstrom": [[2.121, 7.28, 5.321], [6.525, 9.192, 9.928], [10.264, 1.556, 8.056], [5.964, 2.23, 14.096], [2.691, 8.242, 7.81], [8.355, 8.876, 6.875], [4.831, 10.38, 6.204], [0.05, 10.174, 6.095], [6.815, 3.282, 9.004], [6.27, 8.581, 8.443], [0.687, 0.964, 6.832], [2.67, 8.867, 11.437], [1.186, 2.52, 10.139], [10.127, 7.461, 5.692], [2.004, 7.408, 11.381], [0.096, 8.623, 8.108], [5.405, 4.219, 6.47], [6.102, 4.579, 9.724], [1.073, 3.748, 7.66], [0.381, 2.865, 8.815], [3.674, 9.359, 5.626], [8.206, 3.573, 9.894], [3.021, 3.514, 5.798], [7.358, 8.245, 10.992], [0.8, 4.905, 5.337], [3.607, 4.578, 14.595], [7.639, 3.788, 16.004], [0.536, 1.358, 14.202], [0.868, 6.426, 5.904], [0.632, 2.736, 15.15], [1.425, 3.586, 6.085], [3.498, 0.993, 8.427], [4.831, 1.484, 5.73], [4.603, 10.494, 7.797], [7.288, 0.118, 9.884], [6.742, 6.724, 6.713], [9.913, 8.779, 6.645], [4.023, 2.496, 8.029], [3.277, 0.607, 9.984], [3.066, 2.973, 11.79], [3.86, 0.253, 12.61], [9.307, 8.303, 14.306], [6.857, 8.356, 6.957], [5.036, 4.462, 10.931], [3.028, 6.153, 11.544], [9.607, 3.816, 9.192], [7.546, 5.001, 10.428], [1.055, 6.288, 7.523], [4.493, 5.621, 11.9], [8.602, 6.848, 14.461], [1.317, 7.613, 8.413], [6.831, 7.57, 12.372], [0.813, 2.128, 5.682], [0.948, 7.239, 12.586], [2.126, 0.716, 7.575], [1.786, 0.519, 14.872], [0.844, 1.618, 12.631], [6.137, 9.443, 5.961], [8.386, 2.342, 10.924], [1.315, 7.235, 9.952], [3.74, 10.05, 11.141], [0.687, 4.174, 12.146], [4.562, 4.978, 13.38], [5.452, 5.758, 7.084], [7.311, 1.139, 11.172], [3.242, 7.932, 6.292], [4.287, 6.706, 6.477], [5.082, 9.349, 10.634], [4.372, 2.923, 6.486], [5.309, 5.519, 8.69], [1.473, 2.814, 11.708], [5.44, 6.896, 11.953], [2.192, 0.97, 17.623], [7.963, 4.874, 17.672], [2.464, 2.614, 21.347], [4.214, 4.028, 21.833], [4.195, 5.168, 17.988], [9.491, 2.334, 19.262], [4.214, 9.276, 21.846], [5.968, 5.14, 21.552], [5.883, 7.736, 19.221], [9.463, 2.611, 21.351], [0.714, 4.026, 21.833], [2.464, 7.622, 19.263], [9.573, 0.809, 14.558], [2.464, -0.112, 21.55], [9.354, 7.546, 19.212], [4.213, 7.902, 23.318], [0.626, -0.292, 18.187], [7.71, 2.653, 23.305], [4.027, -0.31, 17.627], [9.739, 5.704, 14.702], [9.465, 1.36, 22.935], [2.463, 7.862, 21.363], [4.21, 2.656, 23.304], [0.715, 9.274, 21.846], [9.543, 0.998, 17.659], [5.348, 6.85, 17.33], [7.753, 1.179, 19.587], [0.739, 5.063, 18.138], [5.971, 9.296, 17.856], [7.716, 4.026, 21.836], [0.713, 5.46, 23.364], [7.522, 6.497, 19.024], [4.214, 0.217, 23.363], [5.961, 2.616, 21.349], [5.961, 7.864, 21.363], [0.797, 3.751, 19.701], [7.844, 3.764, 19.562], [0.714, 0.216, 23.364], [0.717, 2.655, 23.303], [4.368, 9.245, 15.792], [2.464, 6.607, 22.942], [4.076, 3.776, 19.654], [7.719, 5.46, 23.366], [9.464, -0.117, 21.555], [5.966, -0.111, 21.552], [0.682, 6.482, 19.569], [6.656, 1.523, 17.433], [0.732, 1.192, 19.602], [0.7, 8.972, 19.752], [9.465, 5.138, 21.548], [9.462, 7.86, 21.361], [4.214, 5.462, 23.362], [6.063, 2.404, 19.233], [7.712, 9.274, 21.848], [5.964, 1.364, 22.933], [9.674, 3.666, 17.702], [2.53, 2.328, 19.276], [4.325, 1.248, 19.119], [9.477, 8.975, 17.801], [2.465, 1.365, 22.932], [4.124, 9.034, 19.599], [2.463, 5.141, 21.548], [2.277, 5.462, 14.739], [2.32, 9.008, 17.752], [7.825, -0.164, 17.982], [7.714, 0.215, 23.368], [9.466, 6.607, 22.942], [0.714, 7.902, 23.318], [5.966, 6.609, 22.944], [2.384, 3.577, 17.555], [7.709, 7.9, 23.319], [4.506, 4.519, 15.935], [0.748, 5.535, 13.504], [2.422, 6.165, 17.75], [9.601, 6.158, 17.659], [4.292, 1.53, 16.381], [5.926, 3.984, 17.913], [5.922, 2.775, 15.98], [3.281, 9.911, 14.297], [7.781, 0.294, 12.444], [6.061, 8.224, 15.871], [6.533, 8.601, 13.659], [7.875, 6.511, 13.023], [8.228, 9.934, 14.099], [2.422, 2.162, 15.986], [4.568, 2.127, 12.729], [7.397, 9.827, 15.9], [4.247, 6.472, 19.562], [7.521, 6.799, 15.711], [9.321, 2.69, 15.982], [5.836, 1.78, 11.282], [3.238, 3.008, 14.331], [7.718, 8.972, 19.689]]}, "run_times": ["melt and quench of 2 cells with the learned potential PET-MAD, 64 runs (165 atoms): 2,043 to 7,352 s each on 4 vCPUs (AMD EPYC, Intel Xeon).", "r²SCAN relaxation, 126 runs (165 atoms): 115 to 735 s each on 16 vCPUs (AMD EPYC, Intel Xeon).", "HSE06 single point, 3 runs (165 atoms): 440 to 572 s each on 16 vCPUs (AMD EPYC)."]}